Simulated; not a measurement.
{"formula": "LaSiBO5", "space_group": "P3_121", "property": "spontaneous polarisation and its reversal", "method": {"name": "the symmetry of the structure as r²SCAN relaxed it, within 0.03 Å", "program": "dft", "known_error": "A shallow polar well can be lost in this method, as that of SbSI, a real ferroelectric, was in our tests."}, "notes": ["The remaining notes are on the crystal's structure and ground state.", "The gap in r²SCAN is typically 20 to 30% too narrow, by our tests."], "values": {"spontaneous_polarisation_μC_per_cm2": 0}, "structure": {"cell": {"a": 6.839, "c": 6.797}, "sites": [["La", "3a", 0.3981, 0, "1/3"], ["Si", "3b", 0.4165, 0, "5/6"], ["B", "3a", 0.8917, 0, "1/3"], ["O", "3b", 0.9607, 0, "5/6"], ["O", "6c", 0.1371, 0.6042, 0.3308], ["O", "6c", 0.1526, 0.3434, 0.0289]], "relaxed_in": "r²SCAN", "starting_structure": "a measured one from the Crystallography Open Database"}, "ground_state": {"method": "r²SCAN", "program": "dft", "energy_above_hull_meV_per_atom": 0, "magnetic_order": "none"}, "notes_on_the_results": {"notes": ["The polar starting structure relaxes into one that isn't polar, and so has nothing to reverse.", "The remaining notes are on the crystal's structure and ground state.", "The crystal's relaxation began in space group P3_1 with 24 atoms in the primitive cell, and ended within 0.03 Å of the higher symmetry of space group P3_121."]}}